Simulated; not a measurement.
{"material": "amorphous Al₀.₉Mg₀.₁O₁.₄₅ on SiGe", "family": "amorphous insulators on silicon, germanium and other cubic channels", "design": {"channel": "SiGe", "host": "Al", "guest": "Mg", "share": 0.1, "nitrogen": 0}, "what": "one periodic stack of amorphous Al₀.₉Mg₀.₁O₁.₄₅ and SiGe(001), with two interfaces", "formula": "Al54Mg6Ge44O103Si44", "method": "A stack is periodic, with two abrupt interfaces on SiGe(001), and has no native oxide, interlayer, hydrogen or fixed charge. The insulator has just enough extra anions to take the electrons of the faces' cut bonds. The channel is an unstrained, ordered cell of eight atoms, and not a random alloy. The insulator was melted and quenched between the faces by the learned potential PET-MAD, with every mass set to 25 u, under restraints that keep the channel whole, its back bonds free of anions, the anions apart and the film unpolarised. Then r²SCAN relaxed it for up to about eight steps at one k-point, with the channel's inner planes held, and lined up the two sides by the potentials at their atoms. The insulator's edges are medians over 6 cells of the glass alone, which PET-MAD quenched and r²SCAN relaxed. They are from PBE0 with 1/ε∞ of exact exchange, in one snapshot of PET-MAD's zero-point and 300 K vibrations. The channel's edges are HSE06's at r²SCAN's lattice, with the valence edge raised as spin–orbit coupling raises r²SCAN's. The code is our DFT code, but for the channel's lattice and spin–orbit shift and the glass's ε∞, which are VASP's.", "check_against_measurements": {"summary": "This method failed its check, against internal photoemission from one group on 12 channels and photoemission from seven groups on silicon. Between channels, a change in the insulator's conduction edge over the channel's valence edge was 0.68 eV off (root mean square), where 0.5 was allowed and predicting no change gives 0.70. A change of insulator was 0.69 eV off for electrons, against 0.64, and 0.87 for holes, against 0.92. Without silica, both were about twice as far off as predicting no change. Against internal photoemission, the conduction edges of insulators other than silica lay 0.5 eV too low on silicon, on average, and 0.5 eV too high on germanium. Barriers for holes were 0.7 eV too high on average, and Al₂O₃'s and HfO₂'s on silicon 0.9 to 2.3 eV too high. Nine of the alloy channels weren't compared, SiGe among them. The channel's gap, which the barrier for electrons subtracts, is unchecked, as are the density, the permittivity and the bonds.", "properties": {}}, "caveats": ["The potential feels no long-range field, and it sets where the ions near the interface end up, and so the interface's dipole. Melting eight pairs again in r²SCAN moved their mean barriers by up to 0.7 eV, and the standard errors leave that out.", "A stack has a gap if r²SCAN gives it over 0.3 eV at its one k-point. The others are averaged in, and the mean is unsound if they are the majority.", "By our own rule, a cell is partly crystallised if its cations' strongest Bragg peak is over half a perfect crystal's. Glassy ones have 0.15 to 0.4 of it, and some lie between.", "The hybrid's gaps of these glasses can miss those of real films by about 2 eV either way. Silica's is 9.9 eV against a measured 8.9 (Afanas'ev and Stesmans, 2000)."], "this_stack": {"electron_barrier_ev": 1.169, "hole_barrier_ev": 5.034, "r2scan_gap_at_one_k_point_ev": 0.807}, "mean_of_all_stacks": {"electron_barrier_ev": 1.833, "hole_barrier_ev": 4.37, "percent_with_a_gap": 100.0}, "partly_crystallised": false, "strongest_bragg_peak_of_the_cations": 0.21, "mean_atom_of_the_channel_faces": {"bonds_to_insulator_anions": 2.062, "bonds_to_insulator_cations": 0.125, "bonds_along_the_face": 0.0, "share_with_under_four_bonds": 0.0}, "largest_force_left_ev_angstrom": 0.131, "quench_ps": 13.8, "structure_from_learned_potential": {"lattice_angstrom": [[11.106, 0.0, 0.0], [0.0, 11.106, 0.0], [0.0, 0.0, 31.873]], "sites_fractional": [["Si", 0.0403, 0.0134, 0.4413], ["Ge", 0.2252, 0.249, 0.4406], ["Si", 0.0123, 0.5228, 0.436], ["Ge", 0.2377, 0.719, 0.4341], ["Si", 0.5138, 0.0079, 0.4369], ["Ge", 0.7261, 0.2087, 0.4364], ["Si", 0.5533, 0.5073, 0.4588], ["Ge", 0.7226, 0.7427, 0.4316], ["Si", 0.1136, 0.3794, 0.3929], ["Ge", 0.3765, 0.1305, 0.3973], ["Si", 0.1266, 0.872, 0.3936], ["Ge", 0.3953, 0.6032, 0.3962], ["Si", 0.6174, 0.3754, 0.3995], ["Ge", 0.8855, 0.1094, 0.396], ["Si", 0.6099, 0.8782, 0.3885], ["Ge", 0.875, 0.6271, 0.3917], ["Si", 0.9984, 0.2466, 0.3504], ["Ge", 0.2501, 0.0026, 0.3507], ["Si", 0.0018, 0.7528, 0.349], ["Ge", 0.2489, 0.5012, 0.3502], ["Si", 0.4997, 0.2533, 0.3517], ["Ge", 0.7492, 0.9985, 0.349], ["Si", 0.4943, 0.7434, 0.3486], ["Ge", 0.7439, 0.4962, 0.3509], ["Si", 0.1223, 0.125, 0.3049], ["Ge", 0.3778, 0.375, 0.3049], ["Si", 0.1223, 0.625, 0.3049], ["Ge", 0.3778, 0.875, 0.3049], ["Si", 0.6223, 0.125, 0.3049], ["Ge", 0.8778, 0.375, 0.3049], ["Si", 0.6223, 0.625, 0.3049], ["Ge", 0.8778, 0.875, 0.3049], ["Si", 0.0027, 0.0, 0.2613], ["Ge", 0.2472, 0.25, 0.2613], ["Si", 0.0027, 0.5, 0.2613], ["Ge", 0.2472, 0.75, 0.2613], ["Si", 0.5027, 0.0, 0.2613], ["Ge", 0.7472, 0.25, 0.2613], ["Si", 0.5027, 0.5, 0.2613], ["Ge", 0.7472, 0.75, 0.2613], ["Si", 0.1223, 0.375, 0.2178], ["Ge", 0.3778, 0.125, 0.2178], ["Si", 0.1223, 0.875, 0.2178], ["Ge", 0.3778, 0.625, 0.2178], ["Si", 0.6223, 0.375, 0.2178], ["Ge", 0.8778, 0.125, 0.2178], ["Si", 0.6223, 0.875, 0.2178], ["Ge", 0.8778, 0.625, 0.2178], ["Si", 0.0027, 0.25, 0.1742], ["Ge", 0.2472, 0.0, 0.1742], ["Si", 0.0027, 0.75, 0.1742], ["Ge", 0.2472, 0.5, 0.1742], ["Si", 0.5027, 0.25, 0.1742], ["Ge", 0.7472, 0.0, 0.1742], ["Si", 0.5027, 0.75, 0.1742], ["Ge", 0.7472, 0.5, 0.1742], ["Si", 0.1223, 0.125, 0.1307], ["Ge", 0.3778, 0.375, 0.1307], ["Si", 0.1223, 0.625, 0.1307], ["Ge", 0.3778, 0.875, 0.1307], ["Si", 0.6223, 0.125, 0.1307], ["Ge", 0.8778, 0.375, 0.1307], ["Si", 0.6223, 0.625, 0.1307], ["Ge", 0.8778, 0.875, 0.1307], ["Si", 0.0032, 0.0031, 0.0876], ["Ge", 0.2424, 0.2498, 0.0874], ["Si", 0.0053, 0.497, 0.0851], ["Ge", 0.2481, 0.7465, 0.0866], ["Si", 0.5094, 0.9994, 0.0878], ["Ge", 0.7466, 0.2475, 0.0855], ["Si", 0.5034, 0.5067, 0.0886], ["Ge", 0.751, 0.7435, 0.0855], ["Si", 0.1222, 0.369, 0.0396], ["Ge", 0.381, 0.1271, 0.0489], ["Si", 0.1217, 0.8772, 0.046], ["Ge", 0.3888, 0.6301, 0.0426], ["Si", 0.624, 0.3881, 0.0459], ["Ge", 0.8822, 0.121, 0.0409], ["Si", 0.6299, 0.8755, 0.0431], ["Ge", 0.8795, 0.6171, 0.0402], ["Si", 0.9732, 0.2665, 0.9965], ["Ge", 0.2719, 0.9863, 0.0058], ["Si", 0.0016, 0.755, 0.0031], ["Ge", 0.2849, 0.4736, 0.0019], ["Si", 0.4869, 0.272, 0.0103], ["Ge", 0.7872, 0.9603, 0.996], ["Si", 0.4907, 0.78, 0.9996], ["Ge", 0.7577, 0.4796, 0.9922], ["O", 0.2454, 0.3168, 0.4905], ["Al", 0.1822, 0.7762, 0.6911], ["O", 0.1712, 0.7608, 0.7504], ["O", 0.8233, 0.5167, 0.8455], ["Al", 0.8304, 0.83, 0.9173], ["O", 0.3702, 0.8924, 0.5683], ["Al", 0.4818, 0.8898, 0.5247], ["O", 0.9605, 0.2967, 0.8683], ["O", 0.8582, 0.4071, 0.5494], ["Mg", 0.8789, 0.3836, 0.7272], ["O", 0.7445, 0.2847, 0.8261], ["O", 0.8867, 0.5998, 0.7336], ["Al", 0.7364, 0.5587, 0.8917], ["Al", 0.5548, 0.7196, 0.763], ["O", 0.1646, 0.5249, 0.7573], ["O", 0.7823, 0.2534, 0.4865], ["O", 0.7049, 0.856, 0.8795], ["O", 0.2029, 0.4515, 0.6426], ["Al", 0.1078, 0.7934, 0.8008], ["Al", 0.4848, 0.6402, 0.6794], ["O", 0.4439, 0.6246, 0.7883], ["Al", 0.3493, 0.4052, 0.627], ["Al", 0.5877, 0.2713, 0.847], ["Al", 0.8058, 0.4028, 0.495], ["Al", 0.6142, 0.0561, 0.5878], ["Al", 0.9215, 0.5591, 0.5547], ["Al", 0.7592, 0.6191, 0.6927], ["Al", 0.2864, 0.6427, 0.7623], ["O", 0.6959, 0.9329, 0.6093], ["O", 0.4626, 0.5125, 0.6432], ["O", 0.2149, 0.2695, 0.9025], ["Al", 0.3048, 0.7991, 0.8571], ["Al", 0.6927, 0.0202, 0.8897], ["Al", 0.124, 0.3748, 0.7798], ["O", 0.8709, 0.9793, 0.7242], ["O", 0.5867, 0.784, 0.5363], ["Al", 0.7571, 0.1257, 0.8163], ["Al", 0.0269, 0.9458, 0.5383], ["O", 0.5521, 0.7525, 0.9559], ["O", 0.7934, 0.8016, 0.4758], ["Al", 0.9861, 0.0272, 0.7617], ["O", 0.2584, 0.7675, 0.4863], ["O", 0.7491, 0.1398, 0.5787], ["O", 0.5182, 0.7975, 0.661], ["O", 0.4334, 0.5031, 0.4879], ["O", 0.3559, 0.662, 0.7106], ["O", 0.5181, 0.2886, 0.8978], ["O", 0.1193, 0.6103, 0.4546], ["Al", 0.5029, 0.0364, 0.7573], ["O", 0.0069, 0.9494, 0.4853], ["Al", 0.4714, 0.1762, 0.6671], ["O", 0.3557, 0.3891, 0.5712], ["Al", 0.1409, 0.6033, 0.6284], ["O", 0.0032, 0.9248, 0.8013], ["Al", 0.231, 0.1533, 0.7664], ["O", 0.006, 0.0685, 0.5733], ["O", 0.1775, 0.8867, 0.8431], ["O", 0.5546, 0.0297, 0.9197], ["O", 0.0096, 0.5521, 0.6008], ["O", 0.5003, 0.8687, 0.7488], ["O", 0.3893, 0.3534, 0.9824], ["O", 0.7945, 0.781, 0.6728], ["O", 0.5993, 0.6089, 0.8664], ["Mg", 0.3638, 0.3795, 0.9128], ["O", 0.8903, 0.0272, 0.6444], ["O", 0.875, 0.3684, 0.9881], ["Al", 0.0432, 0.5556, 0.7209], ["O", 0.1446, 0.215, 0.8075], ["O", 0.7823, 0.9705, 0.9398], ["Al", 0.592, 0.1822, 0.9294], ["Al", 0.7217, 0.3308, 0.6605], ["O", 0.6693, 0.3798, 0.6077], ["Al", 0.666, 0.7968, 0.6369], ["O", 0.3853, 0.8814, 0.987], ["O", 0.654, 0.0869, 0.7646], ["O", 0.0043, 0.2013, 0.9511], ["O", 0.8773, 0.1352, 0.7783], ["O", 0.4524, 0.9289, 0.4731], ["Al", 0.1402, 0.1375, 0.5936], ["O", 0.6101, 0.642, 0.7174], ["O", 0.0581, 0.0932, 0.8858], ["O", 0.1213, 0.0684, 0.7378], ["O", 0.5239, 0.3868, 0.8189], ["O", 0.126, 0.1253, 0.4547], ["Al", 0.1782, 0.3246, 0.6846], ["O", 0.6036, 0.6532, 0.4621], ["Mg", 0.1653, 0.0182, 0.6789], ["Al", 0.2122, 0.5515, 0.8521], ["O", 0.3569, 0.5132, 0.8685], ["Al", 0.1199, 0.2771, 0.8576], ["O", 0.7827, 0.6413, 0.5466], ["O", 0.8917, 0.8295, 0.9789], ["O", 0.6018, 0.2499, 0.6779], ["O", 0.7635, 0.4586, 0.6875], ["O", 0.8323, 0.2226, 0.6999], ["O", 0.7112, 0.4882, 0.9398], ["O", 0.0567, 0.8762, 0.6795], ["Al", 0.3826, 0.5257, 0.5392], ["Mg", 0.8358, 0.6408, 0.7952], ["O", 0.8727, 0.2913, 0.6266], ["O", 0.092, 0.1947, 0.6558], ["O", 0.2685, 0.524, 0.9496], ["O", 0.2873, 0.8971, 0.6908], ["O", 0.674, 0.7346, 0.7991], ["O", 0.1337, 0.841, 0.5552], ["Mg", 0.4617, 0.8757, 0.9215], ["O", 0.8463, 0.0533, 0.8587], ["Al", 0.9046, 0.8958, 0.679], ["Al", 0.1583, 0.7023, 0.5218], ["Al", 0.6321, 0.6402, 0.5228], ["O", 0.5213, 0.0376, 0.5452], ["O", 0.8443, 0.6719, 0.9056], ["Al", 0.9791, 0.6892, 0.8746], ["O", 0.297, 0.7717, 0.9114], ["O", 0.2255, 0.738, 0.6302], ["O", 0.0991, 0.699, 0.9719], ["Al", 0.8743, 0.3744, 0.8294], ["O", 0.4773, 0.049, 0.7006], ["O", 0.5816, 0.1995, 0.9826], ["Al", 0.6074, 0.7647, 0.8499], ["O", 0.242, 0.6819, 0.8203], ["O", 0.4612, 0.8264, 0.8554], ["Al", 0.9316, 0.1753, 0.6589], ["O", 0.9588, 0.3868, 0.7816], ["O", 0.2191, 0.0107, 0.6177], ["O", 0.6648, 0.4761, 0.4957], ["O", 0.3396, 0.2753, 0.6609], ["O", 0.0332, 0.406, 0.696], ["Al", 0.8487, 0.0091, 0.5901], ["O", 0.9723, 0.8465, 0.8902], ["O", 0.9964, 0.6748, 0.5257], ["O", 0.3728, 0.0984, 0.7764], ["O", 0.6186, 0.0986, 0.4543], ["O", 0.5299, 0.5645, 0.5607], ["Al", 0.7833, 0.298, 0.5795], ["O", 0.1127, 0.6147, 0.8903], ["Al", 0.3843, 0.0504, 0.5773], ["O", 0.1205, 0.2919, 0.5777], ["Al", 0.7808, 0.108, 0.7342], ["Al", 0.592, 0.5198, 0.6079], ["O", 0.8835, 0.8878, 0.5561], ["O", 0.2738, 0.1442, 0.5579], ["O", 0.2255, 0.0528, 0.959], ["Al", 0.8993, 0.1702, 0.8971], ["O", 0.6196, 0.1071, 0.845], ["O", 0.2466, 0.6006, 0.5521], ["Al", 0.2375, 0.8599, 0.5959], ["Al", 0.204, 0.6627, 0.9337], ["Al", 0.4836, 0.5277, 0.8345], ["O", 0.1478, 0.4221, 0.8334], ["O", 0.7466, 0.1829, 0.9137], ["Al", 0.8596, 0.7656, 0.5217], ["Al", 0.4387, 0.8932, 0.6965], ["O", 0.4854, 0.1044, 0.6176], ["O", 0.9314, 0.4738, 0.475], ["O", 0.6674, 0.6337, 0.6361], ["Mg", 0.0293, 0.385, 0.6172], ["O", 0.0941, 0.6418, 0.6803], ["Al", 0.2468, 0.295, 0.5432], ["Al", 0.0286, 0.9601, 0.8563], ["O", 0.9899, 0.6943, 0.8197], ["O", 0.2124, 0.2948, 0.7379], ["Al", 0.1454, 0.1483, 0.9287]]}, "structure_after_r2scan": {"lattice_angstrom": [[11.106, 0.0, 0.0], [0.0, 11.106, 0.0], [0.0, 0.0, 31.873]], "sites_fractional": [["Si", 0.0404, 0.0114, 0.4381], ["Ge", 0.2259, 0.2472, 0.4376], ["Si", 0.015, 0.5228, 0.4333], ["Ge", 0.2406, 0.7213, 0.4317], ["Si", 0.5151, 0.0074, 0.4341], ["Ge", 0.7288, 0.2071, 0.4354], ["Si", 0.5548, 0.5056, 0.4535], ["Ge", 0.7248, 0.7425, 0.4287], ["Si", 0.1156, 0.3783, 0.3914], ["Ge", 0.377, 0.1309, 0.3962], ["Si", 0.1284, 0.8701, 0.392], ["Ge", 0.3977, 0.6027, 0.3957], ["Si", 0.623, 0.3707, 0.3985], ["Ge", 0.8855, 0.1089, 0.395], ["Si", 0.6108, 0.8766, 0.3869], ["Ge", 0.876, 0.6277, 0.3901], ["Si", 0.9982, 0.2461, 0.3495], ["Ge", 0.2504, 0.0029, 0.3496], ["Si", 0.0021, 0.7534, 0.3477], ["Ge", 0.2498, 0.5015, 0.3493], ["Si", 0.5006, 0.2529, 0.3508], ["Ge", 0.749, 0.998, 0.348], ["Si", 0.4935, 0.7424, 0.3476], ["Ge", 0.7446, 0.4953, 0.3499], ["Si", 0.1223, 0.125, 0.3049], ["Ge", 0.3778, 0.375, 0.3049], ["Si", 0.1223, 0.625, 0.3049], ["Ge", 0.3778, 0.875, 0.3049], ["Si", 0.6223, 0.125, 0.3049], ["Ge", 0.8778, 0.375, 0.3049], ["Si", 0.6223, 0.625, 0.3049], ["Ge", 0.8778, 0.875, 0.3049], ["Si", 0.0027, 0.0, 0.2613], ["Ge", 0.2472, 0.25, 0.2613], ["Si", 0.0027, 0.5, 0.2613], ["Ge", 0.2472, 0.75, 0.2613], ["Si", 0.5027, 0.0, 0.2613], ["Ge", 0.7472, 0.25, 0.2613], ["Si", 0.5027, 0.5, 0.2613], ["Ge", 0.7472, 0.75, 0.2613], ["Si", 0.1223, 0.375, 0.2178], ["Ge", 0.3778, 0.125, 0.2178], ["Si", 0.1223, 0.875, 0.2178], ["Ge", 0.3778, 0.625, 0.2178], ["Si", 0.6223, 0.375, 0.2178], ["Ge", 0.8778, 0.125, 0.2178], ["Si", 0.6223, 0.875, 0.2178], ["Ge", 0.8778, 0.625, 0.2178], ["Si", 0.0027, 0.25, 0.1742], ["Ge", 0.2472, 0.0, 0.1742], ["Si", 0.0027, 0.75, 0.1742], ["Ge", 0.2472, 0.5, 0.1742], ["Si", 0.5027, 0.25, 0.1742], ["Ge", 0.7472, 0.0, 0.1742], ["Si", 0.5027, 0.75, 0.1742], ["Ge", 0.7472, 0.5, 0.1742], ["Si", 0.1223, 0.125, 0.1307], ["Ge", 0.3778, 0.375, 0.1307], ["Si", 0.1223, 0.625, 0.1307], ["Ge", 0.3778, 0.875, 0.1307], ["Si", 0.6223, 0.125, 0.1307], ["Ge", 0.8778, 0.375, 0.1307], ["Si", 0.6223, 0.625, 0.1307], ["Ge", 0.8778, 0.875, 0.1307], ["Si", 0.003, 0.0025, 0.0872], ["Ge", 0.2428, 0.249, 0.0871], ["Si", 0.004, 0.4955, 0.0845], ["Ge", 0.2484, 0.7461, 0.0862], ["Si", 0.5085, 0.9998, 0.0876], ["Ge", 0.7466, 0.2472, 0.0853], ["Si", 0.503, 0.5076, 0.0879], ["Ge", 0.7516, 0.7433, 0.0853], ["Si", 0.1208, 0.3657, 0.0381], ["Ge", 0.3805, 0.1264, 0.0475], ["Si", 0.1207, 0.8759, 0.045], ["Ge", 0.3872, 0.6296, 0.0405], ["Si", 0.6225, 0.3863, 0.0454], ["Ge", 0.88, 0.1196, 0.0397], ["Si", 0.6274, 0.8735, 0.0426], ["Ge", 0.8789, 0.6159, 0.039], ["Si", 0.9699, 0.2645, 0.9948], ["Ge", 0.2703, 0.9851, 0.0047], ["Si", 0.9985, 0.756, 0.0017], ["Ge", 0.2824, 0.4714, 0.0006], ["Si", 0.4858, 0.272, 0.0086], ["Ge", 0.7828, 0.9601, 0.9949], ["Si", 0.4905, 0.7805, 0.9978], ["Ge", 0.7568, 0.4763, 0.9916], ["O", 0.2478, 0.3131, 0.4879], ["Al", 0.1837, 0.7713, 0.6905], ["O", 0.1725, 0.7605, 0.7496], ["O", 0.821, 0.5156, 0.844], ["Al", 0.83, 0.8308, 0.9169], ["O", 0.3669, 0.8848, 0.5653], ["Al", 0.4765, 0.8832, 0.521], ["O", 0.9596, 0.2956, 0.8664], ["O", 0.8597, 0.4053, 0.5473], ["Mg", 0.8762, 0.3789, 0.7255], ["O", 0.7459, 0.2842, 0.823], ["O", 0.883, 0.5963, 0.7323], ["Al", 0.7356, 0.559, 0.8908], ["Al", 0.5542, 0.7172, 0.7613], ["O", 0.1639, 0.5218, 0.7562], ["O", 0.7833, 0.2515, 0.4859], ["O", 0.7056, 0.8571, 0.8775], ["O", 0.2017, 0.4475, 0.6408], ["Al", 0.1082, 0.7924, 0.7999], ["Al", 0.4807, 0.6363, 0.6781], ["O", 0.443, 0.6219, 0.7862], ["Al", 0.3486, 0.402, 0.625], ["Al", 0.5895, 0.271, 0.8444], ["Al", 0.8085, 0.402, 0.4926], ["Al", 0.6123, 0.0495, 0.5848], ["Al", 0.92, 0.5576, 0.5541], ["Al", 0.7574, 0.6146, 0.6908], ["Al", 0.2849, 0.6396, 0.7613], ["O", 0.6949, 0.9264, 0.6064], ["O", 0.4627, 0.5101, 0.641], ["O", 0.2148, 0.2686, 0.9012], ["Al", 0.3042, 0.7965, 0.8561], ["Al", 0.692, 0.0205, 0.8882], ["Al", 0.1245, 0.3718, 0.7788], ["O", 0.8751, 0.9773, 0.7218], ["O", 0.5806, 0.775, 0.5306], ["Al", 0.7615, 0.1253, 0.815], ["Al", 0.0268, 0.9423, 0.5355], ["O", 0.5522, 0.7548, 0.9536], ["O", 0.7967, 0.7999, 0.473], ["Al", 0.9887, 0.0268, 0.7597], ["O", 0.2563, 0.7726, 0.4837], ["O", 0.7474, 0.1344, 0.5757], ["O", 0.517, 0.7919, 0.6586], ["O", 0.4394, 0.4997, 0.4849], ["O", 0.3508, 0.6585, 0.7087], ["O", 0.517, 0.2878, 0.8945], ["O", 0.1208, 0.6119, 0.4521], ["Al", 0.5035, 0.0336, 0.7547], ["O", 0.0076, 0.9499, 0.4827], ["Al", 0.4713, 0.1722, 0.664], ["O", 0.355, 0.3855, 0.5691], ["Al", 0.1358, 0.5982, 0.6292], ["O", 0.0054, 0.9256, 0.7996], ["Al", 0.2316, 0.1519, 0.7645], ["O", 0.006, 0.0643, 0.571], ["O", 0.1775, 0.8847, 0.842], ["O", 0.5521, 0.0307, 0.9167], ["O", 0.0078, 0.5477, 0.6002], ["O", 0.501, 0.8656, 0.746], ["O", 0.3878, 0.3523, 0.9801], ["O", 0.7939, 0.778, 0.6714], ["O", 0.5992, 0.6087, 0.8645], ["Mg", 0.3629, 0.3787, 0.9121], ["O", 0.89, 0.0217, 0.6418], ["O", 0.8732, 0.3657, 0.9832], ["Al", 0.0398, 0.5505, 0.7208], ["O", 0.1447, 0.2131, 0.8056], ["O", 0.7805, 0.9729, 0.9383], ["Al", 0.5896, 0.1831, 0.9272], ["Al", 0.7236, 0.3271, 0.6572], ["O", 0.6711, 0.3774, 0.6044], ["Al", 0.6661, 0.7918, 0.6352], ["O", 0.3844, 0.8812, 0.9848], ["O", 0.6544, 0.0829, 0.7615], ["O", 0.0011, 0.1975, 0.949], ["O", 0.8783, 0.1335, 0.7759], ["O", 0.4511, 0.9281, 0.4696], ["Al", 0.1407, 0.133, 0.5907], ["O", 0.6079, 0.6388, 0.7152], ["O", 0.0631, 0.0961, 0.8827], ["O", 0.1232, 0.0665, 0.7351], ["O", 0.5284, 0.3875, 0.8159], ["O", 0.1268, 0.1237, 0.4502], ["Al", 0.1755, 0.322, 0.6829], ["O", 0.6065, 0.6504, 0.4566], ["Mg", 0.1673, 0.0129, 0.6765], ["Al", 0.2117, 0.5484, 0.8513], ["O", 0.3573, 0.5095, 0.8663], ["Al", 0.1192, 0.2716, 0.8565], ["O", 0.7813, 0.6381, 0.5442], ["O", 0.8874, 0.8286, 0.9766], ["O", 0.6028, 0.2456, 0.6727], ["O", 0.7639, 0.4548, 0.6846], ["O", 0.8318, 0.2178, 0.6973], ["O", 0.7094, 0.4894, 0.9389], ["O", 0.0582, 0.8715, 0.6769], ["Al", 0.3851, 0.5199, 0.5358], ["Mg", 0.834, 0.6397, 0.7944], ["O", 0.8719, 0.2845, 0.6236], ["O", 0.0911, 0.192, 0.6531], ["O", 0.2646, 0.5221, 0.948], ["O", 0.2884, 0.892, 0.6876], ["O", 0.6723, 0.7339, 0.7975], ["O", 0.1316, 0.836, 0.5526], ["Mg", 0.4588, 0.8774, 0.9209], ["O", 0.8503, 0.0539, 0.8573], ["Al", 0.9061, 0.8914, 0.6771], ["Al", 0.1583, 0.698, 0.5179], ["Al", 0.6311, 0.6318, 0.5193], ["O", 0.5183, 0.0293, 0.5426], ["O", 0.8431, 0.6729, 0.9036], ["Al", 0.9788, 0.6909, 0.8737], ["O", 0.2963, 0.7678, 0.9098], ["O", 0.2225, 0.7301, 0.6277], ["O", 0.0927, 0.7023, 0.9687], ["Al", 0.8747, 0.3745, 0.8279], ["O", 0.4775, 0.0457, 0.6978], ["O", 0.579, 0.201, 0.9799], ["Al", 0.6068, 0.7651, 0.8487], ["O", 0.2407, 0.679, 0.8192], ["O", 0.4601, 0.8255, 0.8534], ["Al", 0.9311, 0.1696, 0.6567], ["O", 0.9589, 0.3861, 0.7797], ["O", 0.2202, 0.0055, 0.6146], ["O", 0.6681, 0.477, 0.492], ["O", 0.3392, 0.271, 0.6582], ["O", 0.031, 0.4029, 0.6941], ["Al", 0.8483, 0.0047, 0.5876], ["O", 0.9711, 0.848, 0.8887], ["O", 0.9953, 0.6697, 0.5236], ["O", 0.3732, 0.0966, 0.7732], ["O", 0.6195, 0.0976, 0.4517], ["O", 0.5312, 0.5575, 0.5581], ["Al", 0.7828, 0.293, 0.5761], ["O", 0.1116, 0.6139, 0.8885], ["Al", 0.3813, 0.0424, 0.5752], ["O", 0.1202, 0.2873, 0.5749], ["Al", 0.7819, 0.1036, 0.7322], ["Al", 0.593, 0.517, 0.6058], ["O", 0.8829, 0.8847, 0.5531], ["O", 0.2741, 0.1399, 0.5552], ["O", 0.2253, 0.0494, 0.9569], ["Al", 0.8991, 0.1712, 0.8966], ["O", 0.6226, 0.1062, 0.8421], ["O", 0.249, 0.5947, 0.5455], ["Al", 0.2352, 0.852, 0.5935], ["Al", 0.2011, 0.6616, 0.9328], ["Al", 0.4844, 0.5261, 0.833], ["O", 0.1476, 0.4185, 0.8323], ["O", 0.7441, 0.1831, 0.9107], ["Al", 0.8587, 0.7613, 0.5193], ["Al", 0.4394, 0.8901, 0.6939], ["O", 0.4837, 0.0973, 0.6149], ["O", 0.9334, 0.4702, 0.4715], ["O", 0.6711, 0.6302, 0.6332], ["Mg", 0.029, 0.3786, 0.6147], ["O", 0.0927, 0.638, 0.6807], ["Al", 0.2469, 0.291, 0.5407], ["Al", 0.0277, 0.9613, 0.8549], ["O", 0.9882, 0.6954, 0.8185], ["O", 0.2114, 0.2932, 0.736], ["Al", 0.1454, 0.1476, 0.9276]]}, "definitions": "The barrier for holes is the channel's valence edge less the insulator's, and that for electrons is the insulator's conduction edge less the channel's. By our own rule, the glass's valence edge passes over one filled level for every 20 anions, which in oxides usually puts it 0.2 to 0.7 eV under the highest, and with nitrogen can put it further. Its conduction edge passes over up to as many empty levels that are spread over fewer than ten atoms.", "run_times": ["r²SCAN and HSE06 on the channel's crystal in our DFT code (8 atoms): 40 s on 16 vCPUs (AMD EPYC).", "melt, quench and vibrations of the glass with PET-MAD, 6 runs (125 atoms): 3,907 to 4,171 s each on 4 vCPUs (AMD EPYC).", "r²SCAN relaxation of the glass in our DFT code, 6 runs (125 atoms): 93 to 195 s each on 16 vCPUs (AMD EPYC).", "levels of the glass in our DFT code, once with HSE06 and twice with dielectric-dependent PBE0, 6 runs (125 atoms): 194 to 330 s each on 16 vCPUs (AMD EPYC).", "melt and quench of the insulator on the channel with PET-MAD, 10 runs (251 atoms): 583 to 1,662 s each on 16 vCPUs (AMD EPYC, Intel Xeon).", "r²SCAN relaxation of the stack in our DFT code, 10 runs (251 atoms): 136 to 243 s each on 16 vCPUs (AMD EPYC, Intel Xeon)."]}